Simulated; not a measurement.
{"formula": "Pd5In2Sb", "space_group": "I4/mmm", "property": "orbital make-up of the electronic states", "method": {"name": "r²SCAN, with Löwdin's projections of the states", "program": "our DFT code", "known_error": "In our tests on 61 crystals, our DFT code and VASP agreed within 0.05 eV on a centre and 1 point on a share nine times in ten, but another choice of orbitals often changes a share by 10 to 60% of itself, and typically moves a centre by 0.1 eV, or by 0.3 for an early metal's d and 0.7 for a metal's p."}, "notes": ["Our DFT code projects the states on free atoms' orbitals, made orthogonal by Löwdin's method, and our own script averages over energy, so counts and shares are approximate.", "A shell's centre is the mean energy of the middle 80% of its filled states, over all its element's atoms, and its marks are the means around their 10% and 90% points. Its count includes its share of the bonds, so a formally empty shell has one too.", "Energies are from the Fermi level, and states are counted down to −12 eV, or −17 for In 5s, In 5p, Sb 5s and Sb 5p. A shell may have gaps between its marks, so its centre is a mean and needn't be a level. Weight in a distant band can pull a mark far out, and the centre too.", "Densities of states are of both spins, and are converged to about 5%, except beside narrow peaks and in dips. Those at the Fermi level are averaged over about 0.1 eV, so beside a steep edge they take in its tail.", "The rest of the states lies in shells that aren't named, such as most elements' outer s, or in no orbital, as between the atoms. Most metals' empty p shells aren't projected on, so their neighbours' counts and shares take in part of that weight.", "These states are calculated without spin–orbit coupling, which would split In 5p and Sb 5p."], "structure": {"cell": {"a": 4.655, "c": 12.55}, "sites": [["Pd", "2a", 0, 0, 0], ["Pd", "8g", 0, 0.5, 0.124], ["In", "4e", 0, 0, 0.2392], ["Sb", "2b", 0, 0, 0.5]], "relaxed_in": "r²SCAN", "starting_structure": "a calculated one from the Alexandria database"}, "values": {"filled_shells": {"Pd 4d": {"electrons_per_atom": 9.4, "centre_eV": -2.96, "lower_mark_eV": -4.8, "upper_mark_eV": -1.2}, "In 5s": {"electrons_per_atom": 1.0, "centre_eV": -6.67, "lower_mark_eV": -8.6, "upper_mark_eV": -2.4}, "In 5p": {"electrons_per_atom": 2.0, "centre_eV": -3.91, "lower_mark_eV": -7.8, "upper_mark_eV": -0.7}, "Sb 5s": {"electrons_per_atom": 1.6, "centre_eV": -9.82, "lower_mark_eV": -11.2, "upper_mark_eV": -1.9}, "Sb 5p": {"electrons_per_atom": 3.2, "centre_eV": -4.24, "lower_mark_eV": -6.3, "upper_mark_eV": -0.6}}, "states_at_the_fermi_level_per_eV_per_atom": 0.42, "mean_states_per_eV_per_atom_in_ranges_from_the_fermi_level": {"−1.5 to 0 eV": 0.76, "−0.3 to 0 eV": 0.46, "0 to 0.3 eV": 0.35, "0 to 1.5 eV": 0.29}, "shares_at_the_fermi_level_percent": {"Pd 4d": 46, "In 5p": 17, "Sb 5p": 17, "In 5s": 5, "Sb 5s": 4, "the rest": 10}, "states_at_the_fermi_level_per_eV_per_atom_of_its_element": {"Pd 4d": 0.31, "In 5s": 0.092, "In 5p": 0.29, "Sb 5s": 0.14, "Sb 5p": 0.57}}, "ground_state": {"method": "r²SCAN", "program": "our DFT code", "energy_above_hull_meV_per_atom": 83, "magnetic_order": "none"}, "notes_on_the_results": {"notes": ["Within 1.5 eV of the Fermi level the density of states, per eV and atom and averaged over about 0.1 eV, is highest (2.54) at the lower end of that range. Within 1.5 eV of the Fermi level it is lowest (0.21) at +1.25 eV."]}, "run_times": {"this_property": ["Our DFT code, r²SCAN single point with density of states (8 atoms, 8×8×8 k-mesh, 15×15×15 k-mesh for the density of states): 34 s on 16 vCPUs (Intel Xeon)."]}}